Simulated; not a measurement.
{"film": "amorphous Ga–Zn oxide (Ga:Zn = 1:5)", "defect": "an oxygen vacancy", "method": "Plane-wave PAW DFT in VASP 6.6.1, with the potentials In_d, Ga_d_GW, Zn, O and H, at 450 eV, in a periodic amorphous cell of about 72 metal atoms, made self-consistent at the one k-point (¼, ¼, ¼). Each run begins with a rough one in PBEsol, which in a charged cell gives a BRMIX warning, as it starts from neutral atoms. Every run is a single point at a structure that r²SCAN relaxed in our DFT code, in a cell that a learned potential had quenched. A defect's structure is a minimum from a search about one site. It needn't be the lowest there, nor its charge the stable one. The cell has one defect for about 100 O, and a uniform background cancels any charge. Its O are matched to the perfect film's by the least movement, which also names any vacant site, and a distance from the defect is from the nearest of that site and its H. r²SCAN and LAK are meta-GGAs, and HSE06 is a screened hybrid. A quadrupole coupling, as NMR sees it, is C_Q = eQV_zz/h, where V_zz is the largest principal value in size of the electric field gradient at the nucleus, with the atoms at rest and no spin. η is that tensor's asymmetry, from 0 to 1, and near 1 the sign of C_Q means little. Q is 2.85783 for ²H, −25.58 for ¹⁷O, 772 for ¹¹⁵In, 107 for ⁷¹Ga and 122 for ⁶⁷Zn, in mb (Pyykkö, Mol. Phys. 116, 1328, 2018), the last good to 8%. The cores are frozen, so their polarisation is left out. The atoms described are any H, any hydroxyl's O, the nearest metal to any H on metal and, where electrons are trapped, the nearby metal or pair of metals whose spheres gain most s electrons in r²SCAN. Beside an H, those must also match the metals that hold the electrons in our DFT code. If that leaves no O or no metal, the most changed one is added, which is that within 4 Å whose 1s level the defect moves most, up or down. In, Ga and Zn count as bonded to O within 2.65, 2.35 and 2.5 Å, and to H within 2.45, 2.2 and 2.25, and H to O within 1.3.", "film's_making": "The film is modelled by 7 cubic, periodic and stoichiometric cells of 150 atoms, with no surface and no hydrogen of their own. A learned potential cooled each from a melt, at 30 K/ps from 1,900 to 700 K, at no pressure. Most compositions were cooled more slowly, but those like this one then tend to crystallise. 1 more of this film's cells was dropped for beginning to crystallise. r²SCAN relaxed the cells to zero pressure, though a cube keeps a shear stress of about 1 GPa, and aged them: it put a vacancy (neutral, and +2) or a proton at each O, or a hydride beside each metal atom, relaxed, undid that and relaxed again, and kept any form that was over 0.04 eV lower with no O–O or metal–metal bond. A wider search can still find lower ones. A sputtered or ALD film isn't made so, and its structure may differ.", "known_errors": "Against PySCF's r²SCAN with all electrons in 11 small molecules, the gradients at In, Ga and Zn were on average 10 to 12% too small with the usual potentials, and 2 to 4% with semicore ones, which free the next s and p shells. With either they were about 4% too small at O, and 3% too large at H. In four cells of amorphous InGaZnO₄, semicore potentials raised In's by 10%, Ga's by 9% and Zn's by 4%. No value here is corrected for that. In five defects' cells with the usual potentials, a cutoff of 600 eV or four k-points moved an element's in r²SCAN by under 1% on average. No larger cell was tried, and no second code has repeated a film.", "lab_check": "Against seven measured couplings of Zn, Ga and O in crystalline oxides and hydroxides, r²SCAN's median miss was 20%, which misses our bar of 15%, LAK's 20% and HSE06's 18%. r²SCAN's were 20 to 26% too small at three Ga, 43% at the one Zn, and up to 17% too large at three O. With semicore potentials, which we tried afterwards, its median miss was 18%. We found none at In or H, or in a film.", "series": "Quadrupole couplings: oxygen vacancies in amorphous Ga–Zn oxide (Ga:Zn = 1:5)", "cell": {"name": "cell 2, site 108", "atoms_with_no_defect": "Ga12 Zn60 O78", "side_Å": 12.43, "film's_density_g/cm³": 5.27}, "charge": "0", "metals_about_the_vacant_site_in_the_perfect_film": "Zn4", "atoms_within_4_Å_of_the_defect_or_described_below,_by_their_numbers_in_this_cell,_xyz_in_Å": "the vacant site: 0.00 0.00 0.00; Zn 16: -0.38 -1.27 -0.75; Zn 69: 1.57 0.30 -0.08; Zn 43: 0.12 0.93 -2.05; O 108: -1.48 -1.58 0.89; Zn 20: -0.05 -0.91 2.19; O 117: 1.80 -0.05 1.89; O 77: -1.29 -0.68 -2.42; O 81: 0.22 -3.17 -0.87; O 100: -3.39 0.45 -0.44; O 93: 3.17 1.44 0.09; O 146: 0.94 -2.57 2.26; Zn 63: -3.38 -1.01 0.74; O 148: -0.30 2.81 -2.41; Zn 14: 1.55 -3.34 0.57; Zn 27: 2.43 1.74 2.31; O 123: 0.66 2.51 2.79; O 127: -0.99 3.69 0.23; O 132: 1.52 1.05 -3.42; Zn 33: -1.40 -3.45 1.15; O 114: -1.08 -0.33 3.73; Zn 48: -3.26 -0.13 -2.26; Zn 17: -0.86 1.58 3.55; O 90: 2.83 -2.06 -1.93", "nuclei": [{"nucleus": "¹⁷O of atom 146", "is": "the most changed O within 4 Å", "neighbours_(and_how_many_O_each_metal_has)": "Zn at 1.93 Å (4 O), Zn at 1.94 Å (4 O), Zn at 1.96 Å (4 O), Zn at 2.06 Å (5 O)", "from_the_defect_Å": 3.55, "in_the_perfect_film": "Zn at 1.95 Å (4 O), Zn at 1.95 Å (4 O), Zn at 1.98 Å (4 O), Zn at 2.06 Å (5 O)", "moved_from_there_Å": 0.41, "in_the_perfect_film_in_r²SCAN": {"C_Q_MHz": 1.54, "η": 0.41}, "C_Q_MHz": {"r²SCAN": -2.12, "LAK": -2.08, "HSE06": -2.15}, "η": {"r²SCAN": 0.8, "LAK": 0.79, "HSE06": 0.81}}, {"nucleus": "⁶⁷Zn of atom 43", "is": "a metal with a share of the trapped electrons", "neighbours": "O at 1.97, 1.97 and 2.17 Å; nearest metal Zn at 2.53 Å", "from_the_defect_Å": 2.25, "in_the_perfect_film": "O at 1.95, 2.02, 2.05 and 2.12 Å; nearest metal Zn at 2.86 Å", "moved_from_there_Å": 0.52, "s_electrons_gained_in_r²SCAN": 0.06, "in_the_perfect_film_in_r²SCAN": {"C_Q_MHz": -19.5, "η": 0.7}, "C_Q_MHz": {"r²SCAN": 17.0, "LAK": 17.2, "HSE06": 17.6}, "η": {"r²SCAN": 0.72, "LAK": 0.75, "HSE06": 0.78}}, {"nucleus": "⁶⁷Zn of atom 69", "is": "a metal with a share of the trapped electrons", "neighbours": "O at 1.96 and 2.01 Å; nearest metal Zn at 2.53 Å", "from_the_defect_Å": 1.6, "in_the_perfect_film": "O at 1.82, 1.92 and 1.93 Å; nearest metal Zn at 2.90 Å", "moved_from_there_Å": 0.38, "s_electrons_gained_in_r²SCAN": 0.06, "in_the_perfect_film_in_r²SCAN": {"C_Q_MHz": 53.8, "η": 0.54}, "C_Q_MHz": {"r²SCAN": 40.0, "LAK": 40.6, "HSE06": 41.2}, "η": {"r²SCAN": 0.67, "LAK": 0.68, "HSE06": 0.73}}], "other_atoms_within_4_Å": {"columns": "the atom (and its neighbours), its distance from the defect in Å, C_Q in MHz in the perfect film in r²SCAN, the same here in r²SCAN, LAK and HSE06, and η here in r²SCAN", "rows": ["Zn 16 (3 O, was 4 O) 1.52 22.2 -11.7 -11.7 -12.0 0.76", "O 108 (Zn4) 2.34 -1.63 -2.21 -2.18 -2.23 0.52", "Zn 20 (4 O) 2.37 20.4 18.9 19.3 19.0 0.83", "O 117 (Zn4) 2.61 -1.91 1.99 1.86 2.06 0.75", "O 77 (GaZn3) 2.82 -2.34 -3.21 -3.04 -3.35 0.66", "O 81 (Zn4) 3.30 1.60 -2.40 -2.27 -2.44 0.28", "O 100 (Zn3) 3.45 3.07 3.32 3.05 3.46 0.06", "O 93 (GaZn3) 3.48 -2.90 3.61 3.41 3.72 0.25", "Zn 63 (4 O) 3.60 22.6 20.3 20.6 -21.3 0.99", "O 148 (GaZn2) 3.71 4.92 4.64 4.32 4.83 0.68", "Zn 14 (4 O) 3.73 21.9 16.4 16.7 16.7 0.85", "Zn 27 (4 O, was 3 O) 3.78 51.9 40.3 41.1 41.4 0.75", "O 123 (Zn4) 3.81 -2.67 -3.68 -3.54 -3.80 0.33", "O 127 (Ga2Zn) 3.82 5.32 5.27 4.91 5.46 0.78", "O 132 (Zn4) 3.89 2.11 1.95 1.78 2.01 0.88", "Zn 33 (3 O, was 4 O) 3.90 -20.1 45.2 46.0 45.9 0.59", "O 114 (Zn4) 3.90 -2.03 -1.90 -1.75 -1.99 0.52", "Zn 48 (4 O) 3.97 20.1 19.4 19.5 19.7 0.59", "Zn 17 (4 O) 3.98 24.8 29.0 29.5 29.6 0.28", "O 90 (Zn3, was Zn4) 4.00 1.58 2.65 -2.49 2.77 0.94"]}, "run_times": ["r²SCAN ground state, with core levels and field gradients, in VASP, 2 runs (149 to 150 atoms): 541 to 635 s each on 16 vCPUs (AMD EPYC).", "LAK ground state, with core levels and field gradients, in VASP (149 atoms): 816 s on 16 vCPUs (Intel Xeon).", "HSE06 ground state, with core levels and field gradients, in VASP (149 atoms): 2,715 s on 16 vCPUs (Intel Xeon)."]}